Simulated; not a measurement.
{"formula": "SbI5F6", "space_group": "P-1", "property": "orbital make-up of the electronic states", "method": {"name": "r²SCAN+rVV10, with Löwdin's projections of the states", "program": "our DFT code", "known_error": "In our tests on 61 crystals, our DFT code and VASP agreed within 0.05 eV on a centre and 1 point on a share nine times in ten, but another choice of orbitals often changes a share by 10 to 60% of itself, and typically moves a centre by 0.1 eV, or by 0.3 for an early metal's d and 0.7 for a metal's p."}, "notes": ["Our DFT code projects the states on free atoms' orbitals, made orthogonal by Löwdin's method, and our own script averages over energy, so counts and shares are approximate.", "A shell's centre is the mean energy of the middle 80% of its filled states, over all its element's atoms, and its marks are the means around their 10% and 90% points. Its count includes its share of the bonds, so a formally empty shell has one too.", "What a shell has below the lowest energy that is counted, as in the 2s bands of N, O and F, is left out, so its count can be short.", "Energies are from the valence-band top, and states are counted down to −12 eV, or −17 for Sb 5s. A shell may have gaps between its marks, so its centre is a mean and needn't be a level. Weight in a distant band can pull a mark far out, and the centre too.", "The shares of the highest filled and the lowest empty state are means over any states that are degenerate with them. Those within 0.3 eV can differ, since a flatter band nearby can outweigh that state.", "The rest of the states lies in shells that aren't named, such as most elements' outer s, or in no orbital, as between the atoms.", "These states are calculated without spin–orbit coupling, which would split I 5p and Sb 5p."], "caution": "The crystal's structure or ground state is in some doubt; see the notes after the results.", "values": {"filled_shells": {"Sb 5s": {"electrons_per_atom": 0.6, "centre_eV": -9.66, "lower_mark_eV": -9.7, "upper_mark_eV": -9.6}, "Sb 5p": {"electrons_per_atom": 0.8, "centre_eV": -6.49, "lower_mark_eV": -6.7, "upper_mark_eV": -4.9}, "I 5p": {"electrons_per_atom": 4.7, "centre_eV": -2.18, "lower_mark_eV": -4.9, "upper_mark_eV": -0.5}, "F 2p": {"electrons_per_atom": 5.6, "centre_eV": -4.47, "lower_mark_eV": -6.8, "upper_mark_eV": -3.4}}, "shares_within_0.3_eV_of_the_valence_band_top_percent": {"I 5p": 98, "F 2p": 1, "the rest": 1}, "shares_within_0.3_eV_of_the_conduction_band_bottom_percent": {"I 5p": 91, "F 2p": 2, "Sb 5s": 1, "the rest": 6}, "shares_of_the_highest_filled_state_percent": {"I 5p": 99, "F 2p": 1}, "shares_of_the_lowest_empty_state_percent": {"I 5p": 90, "F 2p": 3, "Sb 5s": 1, "the rest": 6}}, "structure": {"cell": {"a": 8.025, "b": 8.223, "c": 15.298, "alpha": 97.78, "beta": 96.27, "gamma": 110.01}, "sites": [["Sb", "1a", 0, 0, 0], ["Sb", "2i", 0.4834, 0.1325, 0.3461], ["I", "1b", 0, 0, 0.5], ["I", "2i", 0.0347, 0.3135, 0.2632], ["I", "2i", 0.1516, 0.2638, 0.7616], ["I", "2i", 0.1666, 0.5377, 0.4196], ["I", "2i", 0.2446, 0.5738, 0.1644], ["I", "2i", 0.3038, 0.2851, 0.6115], ["I", "2i", 0.3387, 0.5893, 0.9107], ["I", "2i", 0.4555, 0.8281, 0.0707], ["F", "2i", 0.0146, 0.1762, 0.9293], ["F", "2i", 0.1037, 0.889, 0.9152], ["F", "2i", 0.2308, 0.1367, 0.0647], ["F", "2i", 0.2541, 0.0258, 0.2746], ["F", "2i", 0.2814, 0.7586, 0.5835], ["F", "2i", 0.3975, 0.2563, 0.4345], ["F", "2i", 0.4149, 0.9806, 0.7382], ["F", "2i", 0.4333, 0.9428, 0.4077], ["F", "2i", 0.4694, 0.6735, 0.7136]], "relaxed_in": "r²SCAN+rVV10", "starting_structure": "a measured one from the Crystallography Open Database"}, "ground_state": {"method": "r²SCAN+rVV10", "program": "our DFT code", "energy_above_hull_meV_per_atom": 0, "magnetic_order": "none"}, "notes_on_the_results": {"notes": ["The remaining notes are on the crystal's structure and ground state.", "Its volume ends 7% smaller than in the measured structure from which it began. The calculation leaves out thermal and zero-point expansion.", "In our tests on crystals of molecules, so narrow a gap in r²SCAN+rVV10 was typically 25 to 40% narrower than HSE06's, which may itself be too narrow."]}, "run_times": {"this_property": ["Our DFT code, r²SCAN+rVV10 single point with density of states (36 atoms, 48 k-points, 256-point k-mesh for the density of states): 15 min on 16 vCPUs (AMD EPYC)."]}}